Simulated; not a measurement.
{"formula": "Ba2YVO6", "space_group": "Fm-3m", "property": "refractive index and optical absorption", "method": {"name": "r²SCAN by independent particles, moved to HSE06's gap, without excitons, local fields, phonons or spin–orbit coupling", "program": "dft", "known_error": "In our tests on 54 crystals with direct gaps over 1.2 eV, it missed the refractive index measured below the gap by 3% on average, while Abbe numbers were about a quarter too high, and absorption near the edge was often only half the measured."}, "notes": ["The onsets share the error of HSE06's gap. In our tests on 25 oxides of early transition metals to which it gave 2 to 4 eV, HSE06 missed the measured gap, mostly an edge of absorption, by 0.4 eV on average, and was usually too wide.", "The remaining notes are on the crystal's structure and ground state.", "The gap in r²SCAN is typically 20 to 30% too narrow, by our tests."], "values": {"refractive_index_at_long_wavelengths": 2.25, "electronic_permittivity": 5.07, "refractive_index_at_589_nm": 2.38, "abbe_number": 12, "onset_of_direct_absorption_at_1_per_μm_eV": 3.18, "onset_above_band_gap_eV": 0.34, "onset_of_direct_absorption_at_10_per_μm_eV": 3.36, "direct_absorption_at_589_nm_per_μm": 0, "efficiency_of_an_ideal_solar_cell_0.5_μm_thick_by_direct_absorption_percent": 3.2}, "structure": {"cell": {"a": 8.254}, "sites": [["Ba", "8c", 0.25, 0.25, 0.25], ["Y", "4a", 0, 0, 0], ["V", "4b", 0.5, 0.5, 0.5], ["O", "24e", 0.2708, 0, 0]], "relaxed_in": "r²SCAN", "starting_structure": "a calculated one from the Alexandria database"}, "ground_state": {"method": "r²SCAN", "program": "dft", "energy_above_hull_meV_per_atom": 99, "magnetic_order": "none"}, "notes_on_the_results": {"notes": ["Every transition is moved up by 1.05 eV, which makes the least direct gap 2.89 eV, as in HSE06. The band gap in HSE06 is 2.84 eV, and without phonons nothing is absorbed between the two.", "The transition across r²SCAN's least direct gap, at X, is forbidden or nearly so: its Kane energy 2|p|²/m is under 0.01 eV. The first transition at that point whose mean Kane energy is 1 eV or more lies 2.39 eV higher.", "Up to 10 eV, the mean ε₂, smoothed by 0.1 eV, has peaks of 9.4 at 4.3 eV, 4.2 at 7.0 eV and 7.5 at 8.5 eV.", "Sunlight (AM1.5G) offers 2.8 mA/cm² above the band gap of 2.84 eV, of which a film 500 nm thick on a mirror, with no reflection at its front, absorbs 1.4 by direct transitions. With only the radiative loss of a perfect absorber with that gap, a film's efficiency would be 3.2%."]}, "run_times": {"this_property": ["HSE06 single point (10 atoms, 4×4×4 k-mesh): 6 s on 16 vCPUs (AMD EPYC).", "r²SCAN single point with independent-particle optics (10 atoms, 5×5×5 k-mesh, 91 bands, k·p interpolation between the k-points): 27 s on 4 vCPUs (Intel Xeon).", "r²SCAN single point with independent-particle optics (10 atoms, 5×5×5 k-mesh, 1 k-point for the optics, 35 empty bands): 10 s on 4 vCPUs (Intel Xeon).", "Together these used 4.1 vCPU-minutes."]}}